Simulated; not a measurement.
{"formula": "Sr2Au4InGa3", "space_group": "P-4m2", "property": "Mössbauer parameters", "of": {"nucleus": "197Au"}, "method": {"name": "r²SCAN", "program": "dft", "known_error": "Those of linear gold(I) were 11 to 38% too small, and those of square-planar gold(III) up to 1.9 mm/s off, most of all where the measured one is near zero."}, "notes": ["Spin–orbit coupling is left out, which can move the gradients at and beside Au and In. In our tests it moved some heavy elements' by next to nothing, and Bi's in Bi₂Se₃ by over half.", "The line was fitted to shifts from −1.47 to +2.45 mm/s, so one outside that range may be further off."], "caution": "Some of these results are doubtful; see the notes after them.", "values": {"sites": {"Au1": {"isomer_shift_mm_per_s": null, "quadrupole_splitting_mm_per_s": 0.75, "Vzz_1e21_V_per_m2": 7.1, "asymmetry": 0, "Vzz_axis": "along c"}, "Au2": {"isomer_shift_mm_per_s": null, "quadrupole_splitting_mm_per_s": 0.76, "Vzz_1e21_V_per_m2": 7.2, "asymmetry": 0, "Vzz_axis": "along c"}, "Au3": {"isomer_shift_mm_per_s": null, "quadrupole_splitting_mm_per_s": -0.47, "Vzz_1e21_V_per_m2": -4.44, "asymmetry": 0.23, "Vzz_axis": "along c (towards a neighbouring Ga)"}}}, "structure": {"cell": {"a": 4.518, "c": 10.877}, "sites": [["Sr", "2g", 0, 0.5, 0.2421], ["Au", "1a", 0, 0, 0], ["Au", "1b", 0.5, 0.5, 0], ["Au", "2g", 0, 0.5, 0.6442], ["In", "1c", 0.5, 0.5, 0.5], ["Ga", "1d", 0, 0, 0.5], ["Ga", "2g", 0, 0.5, 0.8793]], "relaxed_in": "r²SCAN", "starting_structure": "a calculated one from the Alexandria database"}, "ground_state": {"method": "r²SCAN", "program": "dft", "energy_above_hull_meV_per_atom": 6, "magnetic_order": "none"}, "notes_on_the_results": {"notes": ["The parameters are for atoms at rest. Velocities are for the γ ray of 77.3 keV. The splitting has the sign of eQVzz, for the ground level's tabulated quadrupole moment Q of +547 mb (Stone, IAEA, INDC(NDS)-0833, 2021). A site's number counts its element's sites in the structure's order.", "At Au1 the isomer shift comes out as +3.77 mm/s.", "At Au2 the isomer shift comes out as +3.76 mm/s.", "At Au3 the isomer shift comes out as +4.47 mm/s.", "At Au3, a coarser mesh of k-points changes the quadrupole splitting by 0.03 mm/s.", "By Löwdin's projections in the DFT code, Au1's d orbitals hold 9.60 electrons, and dxy + dx²−y² − (dxz + dyz)/2 − dz² is 0.00, with z along the axis of Vzz; Au2's d orbitals hold 9.60 electrons, and dxy + dx²−y² − (dxz + dyz)/2 − dz² is 0.00, with z along the axis of Vzz; Au3's d orbitals hold 9.60 electrons, and dxy + dx²−y² − (dxz + dyz)/2 − dz² is +0.01, with z along the axis of Vzz. These counts move charge from anions to cations, so they compare only between sites with like neighbours, and to about 0.03 electron. A positive imbalance makes Vzz more positive, but uneven p orbitals, which aren't counted, often outweigh it.", "The isomer shift is against a source in Pt, from the density at the nucleus by a straight line that is fitted to the measured shifts of 12 sites. It misses those by nearly a fifth of their range, so the shift isn't given as a value."]}, "run_times": {"this_property": ["r²SCAN single point with electric field gradients (10 atoms, 1,690 k-points): 2.5 min on 4 vCPUs (Intel Xeon).", "r²SCAN single point with electric field gradients on a coarser k-mesh as a check (10 atoms, 784 k-points): 63 s on 4 vCPUs (Intel Xeon).", "r²SCAN single point (10 atoms, 384 k-points): 41 s on 4 vCPUs (AMD EPYC).", "Together these used 17 vCPU-minutes."]}}